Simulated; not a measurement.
{"formula": "KCuZrSe3", "space_group": "Cmcm", "property": "point defect", "of": {"defect": "Zr vacancy"}, "method": {"name": "r²SCAN supercell at one k-point, searched from several starting structures in PBEsol, corrected for its size, and set against HSE06's band edges", "program": "VASP 6.6.1, with our DFT code for the band edges and the permittivity, and pydefect 0.10.1 for the correction"}, "notes": ["Charges from +2 to −4 were calculated, in a supercell of 60 atoms whose images lie 10.2 Å apart. There, at one mean-value k-point, away from Γ, VASP relaxed 28 defect structures with PBEsol, and then, with r²SCAN, the best at each charge that the defect held. A relaxation stops, often at its first step in the second functional, once it is predicted to gain under 4 meV more in the first or 8 meV in the second, and that gain is counted. One that runs out of steps may have up to 50 meV left. The size correction (after Kumagai and Oba) uses a static permittivity of 8 to 137 by axis, from our DFT code's perturbation theory with r²SCAN. That functional gives this crystal a direct gap of only 0.51 eV, so the permittivity is a rough one, from a coarse k-mesh that avoids the points of high symmetry.", "The remaining notes are on the crystal's structure and ground state.", "r²SCAN puts Cu's and Ag's filled d levels too high, so such a compound's gap is typically 0.6 to 1.1 eV too narrow, and can close."], "caution": "Some of these results are doubtful; see the notes after them.", "values": {"host_band_gap_eV": 1.01, "stable_charges": null, "transition_levels": [{"charges": "-2/-4", "above_valence_band_eV": null, "below_conduction_band_eV": null}], "formation_energy_with_fermi_level_at_valence_band_top_eV": {"0": 1.6, "-2": null, "-3": 2.58, "-4": 2.67}, "formation_energy_with_fermi_level_in_mid_gap_eV": 0.64, "growth_for_these_energies": {"favours_the_defect": "most", "chemical_potentials_from_elements_at_0_K_eV": {"Zr": -5.09}, "in_equilibrium_with": ["solid K₂Se₃ from the Materials Project", "solid K₃CuSe₁₃ (structure by analogy)", "solid KCu₂Se₂ from the Materials Project"]}, "opposite_growth": {"chemical_potentials_from_elements_at_0_K_eV": {"Zr": -2.21}, "in_equilibrium_with": ["elemental Cu", "solid KZr₂Se₄ from our own calculations", "solid K₂ZrSe₃ (structure by analogy)"], "adds_to_formation_energy_eV": 2.88}}, "structure": {"cell": {"a": 3.898, "b": 14.682, "c": 10.206}, "sites": [["K", "4c", 0, 0.2519, 0.25], ["Cu", "4c", 0, 0.5328, 0.25], ["Zr", "4a", 0, 0, 0], ["Se", "4c", 0, 0.9328, 0.25], ["Se", "8f", 0, 0.3765, 0.5541]], "relaxed_in": "r²SCAN", "starting_structure": "a calculated one from the Materials Project"}, "ground_state": {"method": "r²SCAN", "program": "our DFT code", "energy_above_hull_meV_per_atom": 0, "magnetic_order": "none"}, "notes_on_the_results": {"notes": ["Aligned by the mean electrostatic potential, HSE06's valence-band top lies 0.39 eV below r²SCAN's, and its conduction-band bottom 0.11 eV above r²SCAN's, whose gap is 0.51 eV with the supercell's settings. Unless it is said below, a deep level stays put while those edges move, so its depth changes by that edge's shift.", "At a charge of −4, its 6 nearest Se (at first 2.72 Å away) move by up to 0.2 Å outwards, and its 4 nearest Cu (at first 3.25 Å away) move about 0.05 Å outwards. At a charge of 0, one Se atom nearby moves 2.2 Å, into the empty site, and then has 4 Se at 2.61 to 2.78 Å.", "At a charge of −2 it or the atoms near it can rearrange, but the best such structure that was found misses being stable by 0.48 eV where it comes nearest: its 6 nearest Se (at first 2.72 Å away) move by up to 0.2 Å outwards and 0.5 Å inwards, and its 4 nearest Cu (at first 3.25 Å away) move about 0.05 Å outwards, and two Se have formed a bond of 2.41 Å.", "At a charge of −2 or above, the vacancy's holes can bond the anions around it in many ways. So further starting structures brought those anions together, or moved one towards the empty site. The most promising new structures, if any, were also relaxed in r²SCAN, and count where it finds them clearly lower. A still lower one isn't ruled out. Not every starting structure settled in the search for a distortion that traps a hole at a charge of −4, so a lower state at a charge of −3 may have been missed.", "These further numbers aren't settled. By r²SCAN's own states, at 0, −1, −2, −3 and −4, (−2/−3) lies 0.03 eV inside the valence band, the metastable (−1/−2) lies 0.03 eV above the valence-band top and (0/−4) lies 0.27 eV above the valence-band top. A carrier in a wide orbital is counted from its band edge there, and moves with it from r²SCAN to HSE06. The energy of so spread a hole depends on the cell. At its one k-point, the perfect crystal's highest filled level lies 0.15 eV below the valence-band top.", "Whether a charge more positive than −2 is stable isn't known, since that turns on an energy that this method can't give.", "These numbers aren't settled, and are only for information. The charges that came out stable are 0 and −4. With the Fermi level at the valence-band top, the formation energy came out at 2.55 eV or less at a charge of −2. A bound isn't a run's energy, but that of the next charge with a weakly bound carrier added. Counted from the valence-band top, the runs put the level (0/−4) at 0.27 eV.", "With the Fermi level less than 0.35 eV below the conduction-band bottom its energy is below zero, so it would form until it had pushed the Fermi level back.", "At a charge of 0 it has in effect become Se on Zr's site beside a vacancy of Se. No barrier to that change was calculated, so a plain vacancy may persist, with other levels. Only the nearest neighbours are listed, so longer bonds may be left out."], "on_the_method": {"known_error": "This sort of defect wasn't checked systematically, but donors' levels deeper than 0.1 eV were 0.4 eV from measured ones on average, and anion vacancies' 0.6 eV; formation energies were 0.5 eV off for Schottky and Frenkel pairs, nearly all in halides, and a like calculation of neutral oxygen vacancies was 0.8 eV off."}}, "run_times": {"this_property": ["Our DFT code, r²SCAN single point (12 atoms, 48 k-points): 15 s on 4 vCPUs (Intel Xeon Platinum 8488C).", "Our DFT code, HSE06 single point with band energies (12 atoms, 81 k-points, bands at 3 k-points): 5.0 min on 16 vCPUs (Intel Xeon).", "Our DFT code, r²SCAN single point with band energies (12 atoms, 81 k-points, bands at 4 k-points): 9 s on 4 vCPUs (AMD EPYC).", "Our DFT code, r²SCAN DFPT permittivity and Born charges with their ground state (12 atoms, 48 k-points): 2.6 min on 16 vCPUs (AMD EPYC).", "Our DFT code, r²SCAN DFPT Γ-point phonons with their ground state (12 atoms, 48 k-points): 41 min on 16 vCPUs (Intel Xeon).", "pydefect, finite-size charge corrections, 25 runs: 2 to 5 s each on 4 vCPUs (AMD EPYC), summing to 71 s.", "Its runs, timed or not, include those on the perfect crystal, and any on an element, but not those behind its hull of competing phases."]}}